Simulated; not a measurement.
{"formula": "La5Rh2Pt2", "space_group": "Cmce", "property": "Bader charges", "method": {"name": "r²SCAN, with Bader's analysis of the density", "program": "our DFT code", "known_error": "In our tests on over 100 crystals, our DFT code's and VASP's mean charges of an element differed by 0.01 e in the median, and by about 0.3 e at most, in perchlorates, where our DFT code's match a calculation with all the electrons."}, "notes": ["Sites are numbered by element in the order of the structure's list, and are given only where an element's atoms differ by 0.05 e or more.", "A Bader charge is not an oxidation state: in a salt it's usually smaller, and in an alloy it also counts how the atoms share the space.", "Our own script averages the atoms' charges, and gives any maximum of the density on a bond between two like atoms of a non-metal or metalloid to those atoms.", "Electrons between the atoms, as in an electride, count as an atom's unless the density has a maximum there.", "The values leave out spin–orbit coupling."], "structure": {"cell": {"a": 15.124, "b": 7.884, "c": 7.812}, "sites": [["La", "4a", 0, 0, 0], ["La", "16g", 0.1359, 0.1734, 0.3343], ["Rh", "8f", 0, 0.1324, 0.6294], ["Pt", "8d", 0.2034, 0, 0]], "relaxed_in": "r²SCAN", "starting_structure": "a calculated one from the Alexandria database"}, "values": {"mean_charges_e": {"La": 1.33, "Rh": -1.57, "Pt": -1.76}, "charges_of_unlike_sites_e": {"La1": 1.2, "La2": 1.37}, "mean_basin_volumes_Å3": {"La": 22.6, "Rh": 27.1, "Pt": 32.8}}, "ground_state": {"method": "r²SCAN", "program": "our DFT code", "energy_above_hull_meV_per_atom": 32, "magnetic_order": "none"}, "run_times": {"this_property": ["Our DFT code, r²SCAN single point with Bader charges (18 atoms, 200 k-points): 44 s on 16 vCPUs (Intel Xeon)."]}}